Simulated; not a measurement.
{"formula": "Sr2PdAu4Sn3", "space_group": "P-4m2", "property": "electric field gradients and quadrupole couplings", "method": {"name": "r²SCAN", "program": "our DFT code", "known_error": "These runs use's own PAW data, which differ from the ground state's."}, "notes": ["The gradients are for atoms at rest. Vzz is the tensor's principal value of largest size. A coupling is the size of eQVzz/h, for the isotope's tabulated quadrupole moment Q (Stone, IAEA, INDC(NDS)-0833, 2021). A site's number counts its element's sites in the structure's order.", "Spin–orbit coupling is left out, which can move the gradients at and beside Au and Sn. In our tests it moved some heavy elements' by next to nothing, and Bi's in Bi₂Se₃ by over half."], "caution": "Some of these results are doubtful; see the notes after them.", "structure": {"cell": {"a": 4.585, "c": 11.426}, "sites": [["Sr", "2g", 0, 0.5, 0.243], ["Pd", "1a", 0, 0, 0], ["Au", "1c", 0.5, 0.5, 0.5], ["Au", "1d", 0, 0, 0.5], ["Au", "2g", 0, 0.5, 0.8653], ["Sn", "1b", 0.5, 0.5, 0], ["Sn", "2g", 0, 0.5, 0.6321]], "relaxed_in": "r²SCAN", "starting_structure": "a calculated one from the Alexandria database"}, "values": {"sites": {"Sr": {"Vzz_1e21_V_per_m2": 1.0, "asymmetry": 0.29, "isotope": "87Sr", "quadrupole_coupling_size_MHz": 7.4, "highest_NQR_line_MHz": 1.22}, "Pd": {"Vzz_1e21_V_per_m2": 2.21, "asymmetry": 0.0, "isotope": "105Pd", "quadrupole_coupling_size_MHz": 35.3, "highest_NQR_line_MHz": 10.6}, "Au1": {"Vzz_1e21_V_per_m2": -5.29, "asymmetry": 0.0, "Vzz_axis": "along c", "isotope": "197Au", "quadrupole_coupling_size_MHz": 70.0, "highest_NQR_line_MHz": 35.0}, "Au2": {"Vzz_1e21_V_per_m2": -5.22, "asymmetry": 0.0, "Vzz_axis": "along c", "isotope": "197Au", "quadrupole_coupling_size_MHz": 69.1, "highest_NQR_line_MHz": 34.5}, "Au3": {"Vzz_1e21_V_per_m2": 8.15, "asymmetry": 0.7, "Vzz_axis": "at right angles to c", "isotope": "197Au", "quadrupole_coupling_size_MHz": 108, "highest_NQR_line_MHz": 58.1}, "Sn1": {"Vzz_1e21_V_per_m2": -3.2, "asymmetry": 0.0}, "Sn2": {"Vzz_1e21_V_per_m2": null}}}, "ground_state": {"method": "r²SCAN", "program": "our DFT code", "energy_above_hull_meV_per_atom": 62, "magnetic_order": "none"}, "repeats": [{"of": "a calculation of field gradients", "report": ["Where the record gives no value, any figure that this repeat has for it isn't a value either.", "Electric field gradients at Au, by VASP in r²SCAN, for the crystal at rest. Vzz is the tensor's principal value of largest size, in 10²¹ V/m², and η its asymmetry. C_Q is the size of eQVzz/h, for ¹⁹⁷Au, which has spin 3/2 and Q = +547 mb. Every atom is held where it was in our DFT code's calculation of the field gradients.", "Au1: Vzz = −6.20 along c and η = 0, so ¹⁹⁷Au has C_Q = 82.0 MHz and its NQR line at 41.0 MHz.", "Au2: Vzz = −6.36 along c and η = 0, so ¹⁹⁷Au has C_Q = 84.1 MHz and its NQR line at 42.0 MHz.", "Au3: Vzz = +10.8 at right angles to c and η = 0.63, so ¹⁹⁷Au has C_Q = 143 MHz and its NQR line at 76.0 MHz.", "Of these sites Au3 counts, since its gradient is the largest.", "Vzz at other sites: Sr +1.10, Pd +2.18, Sn1 −3.30, Sn2 −0.42. Vzz at Sn2 is unsure, since it changes much with the k-points.", "Spin–orbit coupling is left out, which can move the gradients at and beside Au and Sn.", "The number of sites follows from the structure, which the repeat holds, so it isn't checked.", "In our repeats of about 150 crystals, VASP's gradients of over 10²¹ V/m² at Os to Hg differed in size from those of our DFT code by a median 19%, and were the larger four times in five."]}], "notes_on_the_results": {"notes": ["In 10²¹ V/m², Vzz comes out as +0.51 (asymmetry 0.18) at Sn2. That isn't given as a value, since it changes much with the k-points.", "By Löwdin's projections in our DFT code, Au1's d orbitals hold 9.66 electrons, and dxy + dx²−y² − (dxz + dyz)/2 − dz² is +0.02, with z along the axis of Vzz; Au2's d orbitals hold 9.66 electrons, and dxy + dx²−y² − (dxz + dyz)/2 − dz² is +0.03, with z along the axis of Vzz; Au3's d orbitals hold 9.65 electrons, and dxy + dx²−y² − (dxz + dyz)/2 − dz² is −0.05, with z along the axis of Vzz. These counts move charge from anions to cations, so they compare only between sites with like neighbours, and to about 0.03 electron. A positive imbalance makes Vzz more positive, but uneven p orbitals, which aren't counted, often outweigh it.", "The gradient at Pd is what is left of large parts that cancel. In our repeats of gradients over 0.3 × 10²¹ V/m² that passed our other checks, our DFT code's and VASP's sizes differed by over a quarter at 3 of 36 sites of Pd.", "The gradient at Au1, Au2 and Au3 is less sure than the known error says. Those of linear gold(I) were 11 to 38% too small, and those of square-planar gold(III) up to 1.9 mm/s off, most of all where the measured one is near zero.", "At Sr, Pd and Sn1, a coarser mesh of k-points may change the gradient by up to a quarter, or by 0.04 × 10²¹ V/m² where it is small."]}, "run_times": {"this_property": ["Our DFT code, r²SCAN single point with electric field gradients (10 atoms, 1,620 k-points): 2.2 min on 4 vCPUs (Intel Xeon).", "Our DFT code, r²SCAN single point with electric field gradients on a coarser k-mesh as a check (10 atoms, 768 k-points): 46 s on 4 vCPUs (Intel Xeon).", "Our DFT code, r²SCAN single point (10 atoms, 384 k-points): 56 s on 4 vCPUs (Intel Xeon).", "Together these used 16 vCPU-minutes."]}}